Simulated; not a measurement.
{"formula": "CsTl2CdF5", "space_group": "Immm", "property": "relaxed structure and formation energy", "method": {"name": "r²SCAN", "program": "our DFT code", "known_error": "On oxides and halides in our tests, it missed measured formation enthalpies by 0.07 eV per atom and volumes by 1% on average. Its competing phases and elements may have used any of our builds. Put on one zero, their energies agreed within 0.13 meV per atom in nine of ten, but about one magnetic run in fifty ended in another state."}, "notes": ["A learned potential took the relaxation's first steps, and DFT finished it. No distortion of lower symmetry was looked for, except any that an order of spins or orbitals brings, so the crystal may be unstable against one.", "The values with spin–orbit coupling rest on a further run, with no atom moved. All the others leave it out. In our tests on six compounds, our DFT code and VASP differed by 0.01 eV per atom on average in the coupling's effect on the formation energy.", "The hull is built from a list of measured and predicted phases of these elements, in the same method. Most of those were relaxed by a learned potential and then loosely by DFT, which in a few left the potential's cell as it was.", "Without spin–orbit coupling, which lowers free atoms of Tl, Pb, Bi and Po, the cohesive energy is too high.", "A label such as F1 counts that element's sites, in the structure's order.", "The formation energy is relative to bcc Cs, hcp Tl, hcp Cd and F₂ molecules.", "Our list of phases has no other structure of this formula, so none was compared.", "Without spin–orbit coupling, the gap in r²SCAN of a halide of Tl or Pb is typically about 10% too narrow.", "With spin–orbit coupling a gap in r²SCAN is usually too narrow, so it needn't be nearer the real one than the gap without."], "structure": {"cell": {"a": 4.395, "b": 6.474, "c": 12.999}, "sites": [["Cs", "2a", 0, 0, 0], ["Tl", "4j", 0.5, 0, 0.2827], ["Cd", "2c", 0.5, 0.5, 0], ["F", "2d", 0.5, 0, 0.5], ["F", "8l", 0, 0.2371, 0.375]], "relaxed_in": "r²SCAN", "before_relaxation": {"source": "a calculated one from the Alexandria database", "space_group": "Immm", "cell": {"a": 4.492, "b": 6.634, "c": 13.16}, "sites": [["Cs", "2a", 0, 0, 0], ["Tl", "4j", 0.5, 0, 0.2826], ["Cd", "2c", 0.5, 0.5, 0], ["F", "2d", 0.5, 0, 0.5], ["F", "8l", 0, 0.236, 0.3745]]}}, "values": {"formation_energy_eV_per_atom": -2.313, "energy_above_hull_meV_per_atom": 40, "cohesive_energy_eV_per_atom": 3.46, "band_gap_eV": 3.76, "gap_is_direct": false, "least_direct_gap_eV": 3.81, "density_g_per_cm3": 6.73, "volume_Å3_per_atom": 20.55, "magnetic_order": "none", "formation_energy_with_spin_orbit_eV_per_atom": -2.27, "band_gap_with_spin_orbit_eV": 3.64, "least_direct_gap_with_spin_orbit_eV": 3.66, "dimensions_of_bonding": 3, "is_polar": false, "nearest_neighbours_Å": {"Cd–F": 2.2, "Tl–F": 2.66, "Cs–F": 3.22}, "neighbours": {"Cs": "10 F (8 at 3.22 and 2 at 3.24 Å)", "Tl": "7 F (2 at 2.66, 1 at 2.83 and 4 at 2.94 Å)", "Cd": "6 F (2 at 2.20 and 4 at 2.23 Å) [CdF₆ octahedron, angles 87 to 93°]", "F1": "2 Cd at 2.20 Å (180° apart), 2 Tl at 2.83 Å and 2 Cs at 3.24 Å", "F2": "1 Cd at 2.23 Å, 3 Tl (1 at 2.66 and 2 at 2.94 Å) and 2 Cs at 3.22 Å"}, "shortest_distances_of_other_pairs_Å": {"Tl–Cd": 3.58, "Cs–Cd": 3.91}, "lowest_mixture_of_other_formulas": [{"formula": "CsCdF3", "space_group": "Pm-3m", "share_of_atoms": 0.556, "formation_energy_eV_per_atom": -2.729, "structure_is_from": "the Materials Project"}, {"formula": "TlF", "space_group": "Pbcm", "share_of_atoms": 0.444, "formation_energy_eV_per_atom": -1.882, "structure_is_from": "the Materials Project"}], "energy_above_that_mixture_meV_per_atom": 40}, "notes_on_the_results": {"notes": ["Through its 7 F, Tl shares faces with 2 Cd, edges with 6 Tl, and corners with 1 Tl and 2 Cd. Through its 6 F, Cd shares faces with 4 Tl, and corners with 4 Tl and 2 Cd (Cd–F–Cd 180°). That count leaves out Cs.", "No moments survive from a start with parallel spins.", "The band gap is indirect, from the zone-boundary point k = (0.5, 0.5, 0) to the zone-boundary point k = (0, 0, 1). The least direct gap lies at the zone-boundary point k = (0.5, 0.5, 0). Here k is in the reciprocal axes of the conventional cell."]}, "run_times": {"relaxation_and_ground_state": ["The learned potential PET-MAD, first guess at the structure, which DFT may not use (9 atoms): 12 s on 4 vCPUs (AMD EPYC).", "Our DFT code, r²SCAN single point, 3 runs (9 atoms): from 5 s (48 k-points, spin-polarised) to 16 s (192 k-points) on 4 vCPUs, summing to 28 s.", "Our DFT code, r²SCAN relaxation (9 atoms, 48 k-points, 5 steps): 15 s on 4 vCPUs (Intel Xeon).", "Our DFT code, r²SCAN single point with band energies, 3 runs (9 atoms, 48 k-points): from 10 s (bands at 15 k-points) to 20 s (bands at 78 k-points) on 4 vCPUs (Intel Xeon), summing to 45 s.", "Our DFT code, r²SCAN+SOC single point with band energies (9 atoms, 45 k-points, bands at 8 k-points): 16 s on 4 vCPUs (Intel Xeon).", "Our DFT code, r²SCAN+SOC single point with band energies (9 atoms, 45 k-points, with a search for the band edges over many further k-points): 11 s on 16 vCPUs (Intel Xeon).", "Together these used 11 vCPU-minutes."]}}